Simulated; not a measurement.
{"formula": "Mg2Cu7Al12", "space_group": "P-6", "property": "relaxed structure and formation energy", "method": {"name": "r²SCAN", "program": "dft", "known_error": "On alloys and other crystals with few anions or none in our tests, it missed measured formation enthalpies by 0.05 eV per atom and volumes by 1.5% on average. Its competing phases and elements may have used any of our builds. Put on one zero, their energies agreed within 0.13 meV per atom in nine of ten, but about one magnetic run in fifty ended in another state."}, "notes": ["A learned potential took the relaxation's first steps, and DFT finished it. No distortion of lower symmetry was looked for, except any that an order of spins or orbitals brings, so the crystal may be unstable against one.", "The hull is built from a list of measured and predicted phases of these elements, in the same method. Most of those were relaxed by a learned potential and then loosely by DFT, which in a few left the potential's cell as it was.", "In our tests the cohesive energies of 22 transition metals missed by 0.4 eV per atom on average, and a compound carries its elements' errors in proportion.", "The states at the Fermi level are averaged over about 0.1 eV.", "A label such as Mg1 counts that element's sites, in the structure's order.", "The formation energy is relative to hcp Mg, fcc Cu and fcc Al.", "Our list of phases has no other structure of this formula, so none was compared."], "values": {"formation_energy_eV_per_atom": -0.135, "energy_above_hull_meV_per_atom": 78, "cohesive_energy_eV_per_atom": 3.65, "band_gap_eV": 0.0, "states_at_fermi_level_per_eV_per_atom": 0.25, "unenhanced_sommerfeld_coefficient_mJ_per_K2_per_mol_of_atoms": 0.59, "density_g_per_cm3": 4.35, "volume_Å3_per_atom": 14.86, "magnetic_order": "none", "dimensions_of_bonding": 3, "is_polar": false, "nearest_neighbours_Å": {"Cu–Al": 2.45, "Mg–Cu": 2.85}, "neighbours": {"Mg1": "6 Cu at 2.85 Å, 6 Al at 3.07 Å and 2 Mg at 3.20 Å", "Mg2": "6 Cu at 2.88 Å, 6 Al at 3.07 Å and 2 Mg at 3.20 Å", "Cu1": "9 Al (3 at 2.45 and 6 at 2.70 Å)", "Cu2": "7 Al at 2.46 to 2.62 Å and 2 Mg at 2.88 Å", "Cu3": "7 Al at 2.48 to 2.68 Å and 2 Mg at 2.85 Å", "Al1": "4 Cu (1 at 2.46, 2 at 2.52 and 1 at 2.58 Å), 4 Al (2 at 2.72 and 2 at 2.82 Å) and 2 Mg at 3.07 Å", "Al2": "4 Cu (1 at 2.45, 2 at 2.48 and 1 at 2.60 Å) and 6 Al (2 at 2.69, 2 at 2.80 and 2 at 2.85 Å)", "Al3": "4 Cu (1 at 2.48, 2 at 2.51 and 1 at 2.53 Å), 6 Al (2 at 2.69, 2 at 2.72 and 2 at 3.20 Å) and 2 Mg at 3.07 Å", "Al4": "5 Cu (2 at 2.62, 1 at 2.68 and 2 at 2.70 Å) and 6 Al (2 at 2.80, 2 at 2.82 and 2 at 2.85 Å)"}, "shortest_distances_of_other_pairs_Å": {"Cu–Cu": 3.2}, "lowest_mixture_of_other_formulas": [{"formula": "CuAl2", "space_group": "Fm-3m", "share_of_atoms": 0.551, "formation_energy_eV_per_atom": -0.211, "structure_is_from": "the Materials Project"}, {"formula": "MgCuAl2", "space_group": "Cmcm", "share_of_atoms": 0.272, "formation_energy_eV_per_atom": -0.192, "structure_is_from": "the Materials Project"}, {"formula": "Mg2Cu6Al5", "space_group": "Pm-3", "share_of_atoms": 0.177, "formation_energy_eV_per_atom": -0.255, "structure_is_from": "the Materials Project"}], "energy_above_that_mixture_meV_per_atom": 78}, "structure": {"cell": {"a": 10.611, "c": 3.2}, "sites": [["Mg", "1a", 0, 0, 0], ["Mg", "1d", "1/3", "2/3", 0.5], ["Cu", "1e", "2/3", "1/3", 0], ["Cu", "3j", 0.0876, 0.4671, 0], ["Cu", "3k", 0.2408, 0.1977, 0.5], ["Al", "3j", 0.1104, 0.7095, 0], ["Al", "3j", 0.4027, 0.1678, 0], ["Al", "3k", 0.0513, 0.2689, 0.5], ["Al", "3k", 0.5166, 0.4171, 0.5]], "relaxed_in": "r²SCAN", "before_relaxation": {"source": "a calculated one from the Alexandria database", "space_group": "P-6", "cell": {"a": 10.82, "c": 3.152}, "sites": [["Mg", "1a", 0, 0, 0], ["Mg", "1d", "1/3", "2/3", 0.5], ["Cu", "1e", "2/3", "1/3", 0], ["Cu", "3j", 0.0883, 0.4672, 0], ["Cu", "3k", 0.2412, 0.1976, 0.5], ["Al", "3j", 0.1136, 0.7095, 0], ["Al", "3j", 0.4051, 0.1658, 0], ["Al", "3k", 0.0515, 0.2663, 0.5], ["Al", "3k", 0.5132, 0.4148, 0.5]]}}, "notes_on_the_results": {"notes": ["No lower state came from starting with parallel spins."]}, "run_times": {"relaxation_and_ground_state": ["The learned potential PET-MAD, first guess at the structure, which DFT may not use (21 atoms): 11 s on 4 vCPUs (Intel Xeon).", "r²SCAN single point, 2 runs (21 atoms): 19 s (176 k-points, light settings) and 39 s (72 k-points, spin-polarised) on 4 vCPUs (AMD EPYC).", "r²SCAN single point, 3 runs (21 atoms): from 10 s (176 k-points, spin-polarised, light settings) to 34 s (400 k-points) on 16 vCPUs, summing to 55 s.", "r²SCAN relaxation, 2 runs (21 atoms): 17 s (192 k-points, 5 steps) and 17 s (400 k-points, 6 steps) on 16 vCPUs (AMD EPYC).", "r²SCAN single point with band energies (21 atoms, 192 k-points, bands at 131 k-points): 23 s on 16 vCPUs (AMD EPYC).", "Together these used 34 vCPU-minutes."]}}